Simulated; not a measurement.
{"formula": "NaSrCuS2", "space_group": "P2/c", "property": "electric field gradients and quadrupole couplings", "method": {"name": "r²SCAN", "program": "dft", "known_error": "In our tests on 74 crystals, 83 quadrupole couplings of various elements lay typically 10% from the measured ones, and within 25% four times in five, though small ones can be far off."}, "notes": ["The gradients are for atoms at rest. Vzz is the tensor's principal value of largest size. A coupling is the size of eQVzz/h, for the isotope's tabulated quadrupole moment Q (Stone, IAEA, INDC(NDS)-0833, 2021).", "The remaining notes are on the crystal's structure and ground state.", "r²SCAN puts Cu's and Ag's filled d levels too high, so such a compound's gap is typically 0.6 to 1.1 eV too narrow, and can close."], "caution": "Some of these results are doubtful; see the notes after them.", "structure": {"cell": {"a": 6.883, "b": 4.595, "c": 7.626, "beta": 103.11}, "sites": [["Na", "2e", 0, 0.4705, 0.25], ["Sr", "2f", 0.5, 0.7709, 0.25], ["Cu", "2a", 0, 0, 0], ["S", "4g", 0.2633, 0.2593, 0.0394]], "relaxed_in": "r²SCAN", "starting_structure": "a calculated one from the Alexandria database"}, "values": {"sites": {"Na": {"Vzz_1e21_V_per_m2": 0.68, "asymmetry": 0.95, "isotope": "23Na", "quadrupole_coupling_size_MHz": 1.72, "highest_NQR_line_MHz": 0.979}, "Sr": {"Vzz_1e21_V_per_m2": 2.01, "asymmetry": 0.01, "isotope": "87Sr", "quadrupole_coupling_size_MHz": 14.8, "highest_NQR_line_MHz": 2.47}, "Cu": {"Vzz_1e21_V_per_m2": -11.2, "asymmetry": 0.05, "Vzz_axis": "towards a neighbouring S", "isotope": "63Cu", "quadrupole_coupling_size_MHz": 59.5, "highest_NQR_line_MHz": 29.8}, "S": {"Vzz_1e21_V_per_m2": 4.9, "asymmetry": 0.14, "isotope": "33S", "quadrupole_coupling_size_MHz": 8.22, "highest_NQR_line_MHz": 4.12}}}, "ground_state": {"method": "r²SCAN", "program": "dft", "energy_above_hull_meV_per_atom": 61, "magnetic_order": "none"}, "notes_on_the_results": {"notes": ["Among the atoms of Cu, Vzz lies along 2 different directions.", "By Löwdin's projections, Cu's d orbitals hold 9.78 electrons, and dxy + dx²−y² − (dxz + dyz)/2 − dz² is +0.17, with z along the axis of Vzz. These counts move charge from anions to cations, so they compare only between sites with like neighbours, and to about 0.03 electron. A positive imbalance makes Vzz more positive, but uneven p orbitals, which aren't counted, often outweigh it.", "Where the asymmetry is near 1, Vzz's sign and axis say little."]}, "run_times": {"this_property": ["r²SCAN single point with electric field gradients (10 atoms, 168 k-points): 16 s on 4 vCPUs (Intel Xeon).", "r²SCAN single point (10 atoms, 168 k-points): 36 s on 4 vCPUs (Intel Xeon).", "Together these used 3.5 vCPU-minutes."]}}